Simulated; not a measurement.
{"formula": "Ba2ZnTaO6", "space_group": "Fm-3m", "property": "Bader charges", "method": {"name": "r²SCAN, with Bader's analysis of the density", "program": "our DFT code", "known_error": "In our tests on over 100 crystals, our DFT code's and VASP's mean charges of an element differed by 0.01 e in the median, and by about 0.3 e at most, in perchlorates, where our DFT code's match a calculation with all the electrons."}, "notes": ["A Bader charge is not an oxidation state: in a salt it's usually smaller, and in an alloy it also counts how the atoms share the space.", "Our own script averages the atoms' charges, and gives any maximum of the density on a bond between two like atoms of a non-metal or metalloid to those atoms.", "Electrons between the atoms, as in an electride, count as an atom's unless the density has a maximum there.", "The values leave out spin–orbit coupling.", "The remaining notes are on the crystal's structure and ground state.", "r²SCAN can give a metal moments that are too large, or that the real one lacks, and can choose the wrong order."], "caution": "The crystal's structure or ground state is in some doubt; see the notes after the results.", "structure": {"cell": {"a": 8.163}, "sites": [["Ba", "8c", 0.25, 0.25, 0.25], ["Zn", "4a", 0, 0, 0], ["Ta", "4b", 0.5, 0.5, 0.5], ["O", "24e", 0.2567, 0, 0]], "relaxed_in": "r²SCAN", "starting_structure": "a calculated one from the Alexandria database"}, "values": {"mean_charges_e": {"Ba": 1.6, "Zn": 1.44, "Ta": 2.92, "O": -1.26}, "mean_basin_volumes_Å3": {"Ba": 21.3, "Zn": 8.4, "Ta": 8.8, "O": 12.7}}, "ground_state": {"method": "r²SCAN", "program": "our DFT code", "energy_above_hull_meV_per_atom": 82, "magnetic_order": "ferromagnetic"}, "notes_on_the_results": {"notes": ["The remaining notes are on the crystal's structure and ground state.", "The crystal's carriers and moments are those of holes in its anions' p bands. A functional without exact exchange spreads such holes too far, and so can a hybrid on the same symmetric structure. A real crystal would probably trap them, on single anions or in bonds between two, and not be a magnetic metal.", "The moments vanish in a run with spin–orbit coupling, so the magnetic order that is given may exist only without it."]}, "run_times": {"this_property": ["Our DFT code, r²SCAN single point with Bader charges (10 atoms, 9×9×9 k-mesh, spin-polarised): 34 s on 4 vCPUs (AMD EPYC)."]}}